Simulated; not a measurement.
{"material": "amorphous Si₀.₈Ti₀.₂O₁.₇₁N₀.₁₉ on GaN", "family": "amorphous insulators on GaN and silicon carbide", "design": {"channel": "GaN", "host": "Si", "guest": "Ti", "share": 0.2, "nitrogen": 0.1}, "what": "one periodic stack of amorphous Si₀.₈Ti₀.₂O₁.₇₁N₀.₁₉ and GaN(0001), with two interfaces", "formula": "Ga120Ti8H18N128O77Si32", "method": "Quenched from the melt with the learned potential PET-MAD, and partly relaxed in r²SCAN with the channel's inner planes held. The barriers use this stack's line-up, HSE06 edges for the channel, and dielectric-dependent PBE0 edges for the vibrating glass. The channel is two mirrored halves, whose backs are capped with hydrogen and face each other across a gap.", "check_against_measurements": {"summary": "Barriers for holes were compared with 18 photoemission values from three groups, mostly of simple oxides on GaN. A change of insulator within one group's values was 0.63 eV off, against 1.03 eV for predicting no change, but among the metal oxides alone it was hardly better than predicting no change. Barriers for electrons failed the same check (1.6 eV off, no better than no change), and oxynitrides, the interface's own dipole and the other properties are unchecked.", "properties": {"barrier for holes": {"bar": "missed, with an error in a change of 0.63 eV, where 0.5 was allowed and predicting no change gives 1.03", "least_change_taken_as_resolved": "0.65 eV"}}, "failed": {"barrier for electrons": "an error in a change of 1.63 eV, against a bar of 0.50 and 1.60 for predicting no change"}}, "known_limit": "Against 12 measured cases on GaN and SiC, ten of this method's conduction edges were within about 0.8 eV, as often high as low. MgO's was about 3 eV too low, and that of an oxide of Al and Ti 1.5 eV too high. So a change in the barrier for electrons between insulators was no better than predicting none.", "caveats": ["By our own rule, a cell is partly crystallised if its cations' strongest Bragg peak is over half a perfect crystal's. Glassy ones have 0.15 to 0.4 of it, and some lie between.", "The hybrid's gaps of these glasses can miss those of real films by about 2 eV either way. Silica's is 9.9 eV against a measured 8.9 (Afanas'ev and Stesmans, 2000), and MgO's barriers on GaN are 2.3 eV for holes and 0.1 for electrons, against a measured 1.2 and 2.8 (Supardan and colleagues, 2019)."], "against_photoemission": "This very pair wasn't compared. In the check's SiO₂ on GaN, the barrier for holes is within 0.1 eV of the median of 2 series of measurements (whose values span 1.2 eV). Nitrogen moves the valence edge, and this design may miss by another amount.", "quench_ps": 13.8, "partly_crystallised": false, "strongest_bragg_peak_of_the_cations": 0.223, "barriers_ev": {"electrons": 2.365, "holes": 1.356}, "r2scan_gap_at_one_k_point_ev": 1.255, "largest_force_left_ev_angstrom": 0.109, "structure_from_learned_potential": {"lattice_angstrom": [[9.567, 5.524, 0.0], [-9.567, 5.524, 0.0], [0.0, 0.0, 46.188]], "sites_fractional": [["Ga", 0.001, 0.4979, 0.6057], ["Ga", 0.1643, 0.8313, 0.6058], ["Ga", 0.994, 0.995, 0.6078], ["Ga", 0.1702, 0.3279, 0.6057], ["Ga", 0.3341, 0.6691, 0.6029], ["Ga", 0.3301, 0.1618, 0.6097], ["Ga", 0.5012, 0.4969, 0.6059], ["Ga", 0.6559, 0.8247, 0.6073], ["Ga", 0.5014, 0.0011, 0.6059], ["Ga", 0.6593, 0.3279, 0.613], ["Ga", 0.8328, 0.6681, 0.6091], ["Ga", 0.8352, 0.1705, 0.6077], ["N", 0.164, 0.6632, 0.592], ["N", 0.3309, 0.9961, 0.5932], ["N", 0.1627, 0.1563, 0.5932], ["N", 0.3357, 0.501, 0.5932], ["N", 0.499, 0.8353, 0.5917], ["N", 0.4965, 0.3267, 0.5939], ["N", 0.6689, 0.6655, 0.593], ["N", 0.8256, 0.997, 0.5951], ["N", 0.6699, 0.1722, 0.594], ["N", 0.8305, 0.4974, 0.5968], ["N", 0.9964, 0.8297, 0.5935], ["N", 0.0055, 0.3344, 0.5928], ["Ga", 0.1659, 0.6663, 0.5501], ["Ga", 0.3332, 0.0002, 0.5513], ["Ga", 0.1667, 0.1642, 0.5513], ["Ga", 0.334, 0.4997, 0.5507], ["Ga", 0.5009, 0.8347, 0.5501], ["Ga", 0.4997, 0.3311, 0.552], ["Ga", 0.6675, 0.6667, 0.5511], ["Ga", 0.8322, 0.9998, 0.552], ["Ga", 0.6675, 0.1687, 0.5519], ["Ga", 0.8313, 0.4991, 0.5525], ["Ga", 0.999, 0.8327, 0.5513], ["Ga", 0.0008, 0.3333, 0.5508], ["N", 0.0, 0.5, 0.5374], ["N", 0.1667, 0.8333, 0.5374], ["N", 0.0, 0.0, 0.5374], ["N", 0.1667, 0.3333, 0.5374], ["N", 0.3333, 0.6667, 0.5374], ["N", 0.3333, 0.1667, 0.5374], ["N", 0.5, 0.5, 0.5374], ["N", 0.6667, 0.8333, 0.5374], ["N", 0.5, 0.0, 0.5374], ["N", 0.6667, 0.3333, 0.5374], ["N", 0.8333, 0.6667, 0.5374], ["N", 0.8333, 0.1667, 0.5374], ["Ga", 0.0, 0.5, 0.495], ["Ga", 0.1667, 0.8333, 0.495], ["Ga", 0.0, 0.0, 0.495], ["Ga", 0.1667, 0.3333, 0.495], ["Ga", 0.3333, 0.6667, 0.495], ["Ga", 0.3333, 0.1667, 0.495], ["Ga", 0.5, 0.5, 0.495], ["Ga", 0.6667, 0.8333, 0.495], ["Ga", 0.5, 0.0, 0.495], ["Ga", 0.6667, 0.3333, 0.495], ["Ga", 0.8333, 0.6667, 0.495], ["Ga", 0.8333, 0.1667, 0.495], ["N", 0.1667, 0.6667, 0.4811], ["N", 0.3333, 1.0, 0.4811], ["N", 0.1667, 0.1667, 0.4811], ["N", 0.3333, 0.5, 0.4811], ["N", 0.5, 0.8333, 0.4811], ["N", 0.5, 0.3333, 0.4811], ["N", 0.6667, 0.6667, 0.4811], ["N", 0.8333, 1.0, 0.4811], ["N", 0.6667, 0.1667, 0.4811], ["N", 0.8333, 0.5, 0.4811], ["N", 0.0, 0.8333, 0.4811], ["N", 1.0, 0.3333, 0.4811], ["Ga", 0.1667, 0.6667, 0.4388], ["Ga", 0.3333, 1.0, 0.4388], ["Ga", 0.1667, 0.1667, 0.4388], ["Ga", 0.3333, 0.5, 0.4388], ["Ga", 0.5, 0.8333, 0.4388], ["Ga", 0.5, 0.3333, 0.4388], ["Ga", 0.6667, 0.6667, 0.4388], ["Ga", 0.8333, 1.0, 0.4388], ["Ga", 0.6667, 0.1667, 0.4388], ["Ga", 0.8333, 0.5, 0.4388], ["Ga", 0.0, 0.8333, 0.4388], ["Ga", 1.0, 0.3333, 0.4388], ["N", 0.0, 0.5, 0.4249], ["N", 0.1667, 0.8333, 0.4249], ["N", 0.0, 0.0, 0.4249], ["N", 0.1667, 0.3333, 0.4249], ["N", 0.3333, 0.6667, 0.4249], ["N", 0.3333, 0.1667, 0.4249], ["N", 0.5, 0.5, 0.4249], ["N", 0.6667, 0.8333, 0.4249], ["N", 0.5, 0.0, 0.4249], ["N", 0.6667, 0.3333, 0.4249], ["N", 0.8333, 0.6667, 0.4249], ["N", 0.8333, 0.1667, 0.4249], ["Ga", 0.0, 0.5, 0.3825], ["Ga", 0.1667, 0.8333, 0.3825], ["Ga", 0.0, 0.0, 0.3825], ["Ga", 0.1667, 0.3333, 0.3825], ["Ga", 0.3333, 0.6667, 0.3825], ["Ga", 0.3333, 0.1667, 0.3825], ["Ga", 0.5, 0.5, 0.3825], ["Ga", 0.6667, 0.8333, 0.3825], ["Ga", 0.5, 0.0, 0.3825], ["Ga", 0.6667, 0.3333, 0.3825], ["Ga", 0.8333, 0.6667, 0.3825], ["Ga", 0.8333, 0.1667, 0.3825], ["N", 0.1667, 0.6667, 0.3687], ["N", 0.3333, 1.0, 0.3687], ["N", 0.1667, 0.1667, 0.3687], ["N", 0.3333, 0.5, 0.3687], ["N", 0.5, 0.8333, 0.3687], ["N", 0.5, 0.3333, 0.3687], ["N", 0.6667, 0.6667, 0.3687], ["N", 0.8333, 1.0, 0.3687], ["N", 0.6667, 0.1667, 0.3687], ["N", 0.8333, 0.5, 0.3687], ["N", 0.0, 0.8333, 0.3687], ["N", 1.0, 0.3333, 0.3687], ["H", 0.3333, 1.0, 0.3466], ["H", 0.1667, 0.1667, 0.3466], ["H", 0.3333, 0.5, 0.3466], ["H", 0.5, 0.8333, 0.3466], ["H", 0.6667, 0.6667, 0.3466], ["H", 0.6667, 0.1667, 0.3466], ["H", 0.8333, 0.5, 0.3466], ["H", 0.0, 0.8333, 0.3466], ["H", 1.0, 0.3333, 0.3466], ["Ga", 0.0024, 0.5071, 0.0019], ["Ga", 0.1804, 0.8561, 0.9956], ["Ga", 0.0023, 0.0112, 0.9975], ["Ga", 0.1666, 0.337, 0.9988], ["Ga", 0.3307, 0.6801, 0.9997], ["Ga", 0.3206, 0.1487, 0.9975], ["Ga", 0.4925, 0.5049, 0.0031], ["Ga", 0.677, 0.8367, 0.0037], ["Ga", 0.5076, 0.0052, 0.0009], ["Ga", 0.6594, 0.3321, 0.9994], ["Ga", 0.8321, 0.673, 0.0051], ["Ga", 0.8365, 0.171, 0.0024], ["N", 0.1654, 0.6804, 0.0139], ["N", 0.3442, 0.0025, 0.016], ["N", 0.1689, 0.1714, 0.0136], ["N", 0.3272, 0.508, 0.0139], ["N", 0.5075, 0.8364, 0.0138], ["N", 0.4902, 0.3311, 0.011], ["N", 0.6623, 0.6608, 0.017], ["N", 0.8376, 0.0056, 0.0154], ["N", 0.6693, 0.1741, 0.0145], ["N", 0.8269, 0.5007, 0.0128], ["N", 0.0014, 0.8408, 0.0112], ["N", 0.0033, 0.339, 0.0143], ["Ga", 0.1674, 0.67, 0.0558], ["Ga", 0.3342, 0.9999, 0.0567], ["Ga", 0.1675, 0.1674, 0.0555], ["Ga", 0.3309, 0.5007, 0.0563], ["Ga", 0.5002, 0.8336, 0.0563], ["Ga", 0.4976, 0.3313, 0.0553], ["Ga", 0.6656, 0.6656, 0.0585], ["Ga", 0.8351, 0.0012, 0.0569], ["Ga", 0.6664, 0.167, 0.0566], ["Ga", 0.8322, 0.4987, 0.0565], ["Ga", 0.003, 0.8365, 0.0555], ["Ga", 0.0013, 0.3339, 0.0564], ["N", 0.0, 0.5, 0.0701], ["N", 0.1667, 0.8333, 0.0701], ["N", 0.0, 0.0, 0.0701], ["N", 0.1667, 0.3333, 0.0701], ["N", 0.3333, 0.6667, 0.0701], ["N", 0.3333, 0.1667, 0.0701], ["N", 0.5, 0.5, 0.0701], ["N", 0.6667, 0.8333, 0.0701], ["N", 0.5, 0.0, 0.0701], ["N", 0.6667, 0.3333, 0.0701], ["N", 0.8333, 0.6667, 0.0701], ["N", 0.8333, 0.1667, 0.0701], ["Ga", 0.0, 0.5, 0.1125], ["Ga", 0.1667, 0.8333, 0.1125], ["Ga", 0.0, 0.0, 0.1125], ["Ga", 0.1667, 0.3333, 0.1125], ["Ga", 0.3333, 0.6667, 0.1125], ["Ga", 0.3333, 0.1667, 0.1125], ["Ga", 0.5, 0.5, 0.1125], ["Ga", 0.6667, 0.8333, 0.1125], ["Ga", 0.5, 0.0, 0.1125], ["Ga", 0.6667, 0.3333, 0.1125], ["Ga", 0.8333, 0.6667, 0.1125], ["Ga", 0.8333, 0.1667, 0.1125], ["N", 0.1667, 0.6667, 0.1263], ["N", 0.3333, 1.0, 0.1263], ["N", 0.1667, 0.1667, 0.1263], ["N", 0.3333, 0.5, 0.1263], ["N", 0.5, 0.8333, 0.1263], ["N", 0.5, 0.3333, 0.1263], ["N", 0.6667, 0.6667, 0.1263], ["N", 0.8333, 1.0, 0.1263], ["N", 0.6667, 0.1667, 0.1263], ["N", 0.8333, 0.5, 0.1263], ["N", 0.0, 0.8333, 0.1263], ["N", 1.0, 0.3333, 0.1263], ["Ga", 0.1667, 0.6667, 0.1687], ["Ga", 0.3333, 1.0, 0.1687], ["Ga", 0.1667, 0.1667, 0.1687], ["Ga", 0.3333, 0.5, 0.1687], ["Ga", 0.5, 0.8333, 0.1687], ["Ga", 0.5, 0.3333, 0.1687], ["Ga", 0.6667, 0.6667, 0.1687], ["Ga", 0.8333, 1.0, 0.1687], ["Ga", 0.6667, 0.1667, 0.1687], ["Ga", 0.8333, 0.5, 0.1687], ["Ga", 0.0, 0.8333, 0.1687], ["Ga", 1.0, 0.3333, 0.1687], ["N", 0.0, 0.5, 0.1825], ["N", 0.1667, 0.8333, 0.1825], ["N", 0.0, 0.0, 0.1825], ["N", 0.1667, 0.3333, 0.1825], ["N", 0.3333, 0.6667, 0.1825], ["N", 0.3333, 0.1667, 0.1825], ["N", 0.5, 0.5, 0.1825], ["N", 0.6667, 0.8333, 0.1825], ["N", 0.5, 0.0, 0.1825], ["N", 0.6667, 0.3333, 0.1825], ["N", 0.8333, 0.6667, 0.1825], ["N", 0.8333, 0.1667, 0.1825], ["Ga", 0.0, 0.5, 0.2249], ["Ga", 0.1667, 0.8333, 0.2249], ["Ga", 0.0, 0.0, 0.2249], ["Ga", 0.1667, 0.3333, 0.2249], ["Ga", 0.3333, 0.6667, 0.2249], ["Ga", 0.3333, 0.1667, 0.2249], ["Ga", 0.5, 0.5, 0.2249], ["Ga", 0.6667, 0.8333, 0.2249], ["Ga", 0.5, 0.0, 0.2249], ["Ga", 0.6667, 0.3333, 0.2249], ["Ga", 0.8333, 0.6667, 0.2249], ["Ga", 0.8333, 0.1667, 0.2249], ["N", 0.1667, 0.6667, 0.2388], ["N", 0.3333, 1.0, 0.2388], ["N", 0.1667, 0.1667, 0.2388], ["N", 0.3333, 0.5, 0.2388], ["N", 0.5, 0.8333, 0.2388], ["N", 0.5, 0.3333, 0.2388], ["N", 0.6667, 0.6667, 0.2388], ["N", 0.8333, 1.0, 0.2388], ["N", 0.6667, 0.1667, 0.2388], ["N", 0.8333, 0.5, 0.2388], ["N", 0.0, 0.8333, 0.2388], ["N", 1.0, 0.3333, 0.2388], ["H", 0.3333, 1.0, 0.2609], ["H", 0.1667, 0.1667, 0.2609], ["H", 0.3333, 0.5, 0.2609], ["H", 0.5, 0.8333, 0.2609], ["H", 0.6667, 0.6667, 0.2609], ["H", 0.6667, 0.1667, 0.2609], ["H", 0.8333, 0.5, 0.2609], ["H", 0.0, 0.8333, 0.2609], ["H", 1.0, 0.3333, 0.2609], ["Si", 0.3507, 0.4458, 0.9429], ["Si", 0.2808, 0.2599, 0.8345], ["O", 0.1141, 0.9531, 0.7887], ["O", 0.7049, 0.4083, 0.7163], ["O", 0.0771, 0.5976, 0.9105], ["O", 0.8843, 0.2263, 0.6453], ["O", 0.7018, 0.7672, 0.8482], ["O", 0.6138, 0.2465, 0.7633], ["O", 0.5591, 0.8173, 0.9348], ["O", 0.3014, 0.3625, 0.8079], ["Si", 0.8146, 0.4161, 0.838], ["Si", 0.4449, 0.8632, 0.9427], ["O", 0.6674, 0.2942, 0.8517], ["O", 0.8468, 0.3599, 0.922], ["O", 0.6367, 0.5026, 0.7609], ["O", 0.3188, 0.6937, 0.6445], ["N", 0.4557, 0.0415, 0.8661], ["O", 0.0135, 0.5255, 0.9637], ["N", 0.643, 0.3254, 0.6552], ["Si", 0.3087, 0.4782, 0.8767], ["O", 0.0428, 0.5108, 0.6499], ["Si", 0.8701, 0.6707, 0.8082], ["O", 0.9903, 0.0706, 0.9612], ["O", 0.9449, 0.814, 0.832], ["O", 0.6511, 0.7565, 0.7438], ["O", 0.3639, 0.0229, 0.7673], ["Si", 0.1709, 0.6765, 0.6594], ["O", 0.5876, 0.9857, 0.7683], ["O", 0.7766, 0.5397, 0.8286], ["Ti", 0.5089, 0.786, 0.7731], ["Si", 0.9507, 0.5181, 0.9328], ["O", 0.0111, 0.845, 0.6913], ["O", 0.2144, 0.3031, 0.642], ["O", 0.2588, 0.3565, 0.7513], ["O", 0.6575, 0.6554, 0.9198], ["O", 0.3563, 0.5059, 0.9112], ["Si", 0.6383, 0.7446, 0.7064], ["O", 0.4319, 0.6022, 0.8578], ["N", 0.5068, 0.7763, 0.6967], ["O", 0.4102, 0.2285, 0.8336], ["Si", 0.0819, 0.1922, 0.9389], ["O", 0.4326, 0.5943, 0.777], ["O", 0.632, 0.2985, 0.9576], ["O", 0.572, 0.7425, 0.6423], ["O", 0.1393, 0.8381, 0.7392], ["Ti", 0.7216, 0.1947, 0.9375], ["N", 0.8825, 0.3694, 0.8115], ["O", 0.9109, 0.4157, 0.7489], ["Si", 0.286, 0.2557, 0.7307], ["O", 0.5667, 0.8708, 0.8697], ["O", 0.5267, 0.0148, 0.6451], ["O", 0.4715, 0.5847, 0.963], ["Si", 0.2367, 0.3638, 0.6739], ["O", 0.3521, 0.1282, 0.648], ["O", 0.4406, 0.0149, 0.7017], ["O", 0.162, 0.481, 0.7862], ["O", 0.8239, 0.1757, 0.9631], ["Ti", 0.3837, 0.8368, 0.7127], ["Si", 0.8928, 0.8358, 0.6691], ["Si", 0.8473, 0.8043, 0.8624], ["O", 0.3228, 0.7515, 0.9632], ["O", 0.6262, 0.4165, 0.907], ["Si", 0.5992, 0.3593, 0.7439], ["O", 0.7828, 0.8525, 0.6903], ["O", 0.4241, 0.1518, 0.9221], ["O", 0.3695, 0.7712, 0.75], ["Si", 0.9661, 0.3489, 0.6675], ["O", 0.5364, 0.1036, 0.8111], ["O", 0.1315, 0.7801, 0.6442], ["Ti", 0.0935, 0.1405, 0.8806], ["O", 0.2071, 0.9358, 0.8407], ["O", 0.0951, 0.3581, 0.685], ["O", 0.2238, 0.712, 0.6922], ["O", 0.1881, 0.9284, 0.9055], ["O", 0.7355, 0.7949, 0.9689], ["O", 0.4042, 0.8856, 0.9099], ["Si", 0.087, 0.5657, 0.8765], ["Si", 0.2563, 0.0462, 0.9306], ["O", 0.529, 0.4849, 0.6446], ["Si", 0.5307, 0.309, 0.9322], ["Si", 0.529, 0.0887, 0.7765], ["Si", 0.5493, 0.7568, 0.8458], ["O", 0.1835, 0.1418, 0.9207], ["N", 0.1902, 0.3462, 0.9574], ["Si", 0.1013, 0.9661, 0.823], ["O", 0.8154, 0.6762, 0.6521], ["N", 0.2306, 0.0069, 0.9662], ["Si", 0.4455, 0.6865, 0.6646], ["O", 0.866, 0.7254, 0.7383], ["O", 0.4345, 0.3604, 0.9479], ["Ti", 0.9943, 0.4813, 0.7849], ["O", 0.4449, 0.2888, 0.7317], ["O", 0.6707, 0.0839, 0.9056], ["N", 0.1159, 0.1132, 0.8365], ["O", 0.9422, 0.9502, 0.8784], ["Si", 0.7276, 0.6697, 0.7572], ["O", 0.986, 0.6517, 0.7919], ["O", 0.6163, 0.5906, 0.7], ["O", 0.9574, 0.9575, 0.6461], ["Si", 0.6138, 0.7183, 0.9458], ["Si", 0.2868, 0.4496, 0.7806], ["Ti", 0.6524, 0.4948, 0.6684], ["Si", 0.0001, 0.7545, 0.7193], ["Si", 0.2061, 0.9789, 0.7592], ["O", 0.7788, 0.7229, 0.7899], ["Si", 0.5377, 0.9796, 0.8866], ["O", 0.1908, 0.0961, 0.7416], ["O", 0.9299, 0.4889, 0.8643], ["O", 0.3571, 0.5261, 0.6749], ["Ti", 0.4937, 0.1287, 0.6664], ["O", 0.5226, 0.7972, 0.814], ["O", 0.1984, 0.7153, 0.8631], ["Si", 0.8673, 0.4408, 0.718], ["O", 0.8644, 0.3418, 0.6926], ["O", 0.8277, 0.6716, 0.8813], ["N", 0.2686, 0.313, 0.8687], ["O", 0.2629, 0.2709, 0.697], ["Si", 0.5167, 0.1699, 0.8403], ["O", 0.1608, 0.4727, 0.8734], ["O", 0.9663, 0.6023, 0.708], ["O", 0.0159, 0.2066, 0.9079], ["Si", 0.745, 0.5827, 0.9093], ["O", 0.5307, 0.0126, 0.9602], ["O", 0.8556, 0.596, 0.9339], ["Ti", 0.2666, 0.8961, 0.8733]]}, "structure_after_r2scan": {"lattice_angstrom": [[9.567, 5.524, 0.0], [-9.567, 5.524, 0.0], [0.0, 0.0, 46.188]], "sites_fractional": [["Ga", 0.0021, 0.4972, 0.606], ["Ga", 0.1655, 0.8303, 0.6061], ["Ga", 0.9945, 0.994, 0.6079], ["Ga", 0.1713, 0.3267, 0.6061], ["Ga", 0.3352, 0.6683, 0.6033], ["Ga", 0.3313, 0.1609, 0.6099], ["Ga", 0.5029, 0.4969, 0.606], ["Ga", 0.657, 0.8242, 0.6074], ["Ga", 0.5023, 0.0007, 0.6059], ["Ga", 0.6593, 0.3266, 0.6131], ["Ga", 0.8338, 0.6676, 0.6092], ["Ga", 0.8363, 0.17, 0.6078], ["N", 0.1652, 0.6623, 0.5921], ["N", 0.3319, 0.9954, 0.5933], ["N", 0.1634, 0.1554, 0.5933], ["N", 0.3366, 0.5003, 0.5935], ["N", 0.4995, 0.8344, 0.5917], ["N", 0.4969, 0.326, 0.5938], ["N", 0.6705, 0.6654, 0.5929], ["N", 0.8266, 0.9967, 0.595], ["N", 0.6709, 0.1714, 0.594], ["N", 0.8317, 0.497, 0.5968], ["N", 0.9979, 0.829, 0.5936], ["N", 0.0069, 0.3343, 0.5929], ["Ga", 0.166, 0.6663, 0.5503], ["Ga", 0.3332, 0.0001, 0.5515], ["Ga", 0.1668, 0.1641, 0.5515], ["Ga", 0.334, 0.4995, 0.551], ["Ga", 0.5009, 0.8346, 0.5503], ["Ga", 0.4997, 0.331, 0.5521], ["Ga", 0.6678, 0.6668, 0.5512], ["Ga", 0.8322, 0.9997, 0.5521], ["Ga", 0.6678, 0.1687, 0.552], ["Ga", 0.8315, 0.4991, 0.5527], ["Ga", 0.9991, 0.8326, 0.5515], ["Ga", 0.0011, 0.3334, 0.551], ["N", 0.0, 0.5, 0.5374], ["N", 0.1667, 0.8333, 0.5374], ["N", 0.0, 0.0, 0.5374], ["N", 0.1667, 0.3333, 0.5374], ["N", 0.3333, 0.6667, 0.5374], ["N", 0.3333, 0.1667, 0.5374], ["N", 0.5, 0.5, 0.5374], ["N", 0.6667, 0.8333, 0.5374], ["N", 0.5, 0.0, 0.5374], ["N", 0.6667, 0.3333, 0.5374], ["N", 0.8333, 0.6667, 0.5374], ["N", 0.8333, 0.1667, 0.5374], ["Ga", 0.0, 0.5, 0.495], ["Ga", 0.1667, 0.8333, 0.495], ["Ga", 0.0, 0.0, 0.495], ["Ga", 0.1667, 0.3333, 0.495], ["Ga", 0.3333, 0.6667, 0.495], ["Ga", 0.3333, 0.1667, 0.495], ["Ga", 0.5, 0.5, 0.495], ["Ga", 0.6667, 0.8333, 0.495], ["Ga", 0.5, 0.0, 0.495], ["Ga", 0.6667, 0.3333, 0.495], ["Ga", 0.8333, 0.6667, 0.495], ["Ga", 0.8333, 0.1667, 0.495], ["N", 0.1667, 0.6667, 0.4811], ["N", 0.3333, 1.0, 0.4811], ["N", 0.1667, 0.1667, 0.4811], ["N", 0.3333, 0.5, 0.4811], ["N", 0.5, 0.8333, 0.4811], ["N", 0.5, 0.3333, 0.4811], ["N", 0.6667, 0.6667, 0.4811], ["N", 0.8333, 1.0, 0.4811], ["N", 0.6667, 0.1667, 0.4811], ["N", 0.8333, 0.5, 0.4811], ["N", 0.0, 0.8333, 0.4811], ["N", 1.0, 0.3333, 0.4811], ["Ga", 0.1667, 0.6667, 0.4388], ["Ga", 0.3333, 1.0, 0.4388], ["Ga", 0.1667, 0.1667, 0.4388], ["Ga", 0.3333, 0.5, 0.4388], ["Ga", 0.5, 0.8333, 0.4388], ["Ga", 0.5, 0.3333, 0.4388], ["Ga", 0.6667, 0.6667, 0.4388], ["Ga", 0.8333, 1.0, 0.4388], ["Ga", 0.6667, 0.1667, 0.4388], ["Ga", 0.8333, 0.5, 0.4388], ["Ga", 0.0, 0.8333, 0.4388], ["Ga", 1.0, 0.3333, 0.4388], ["N", 0.0, 0.5, 0.4249], ["N", 0.1667, 0.8333, 0.4249], ["N", 0.0, 0.0, 0.4249], ["N", 0.1667, 0.3333, 0.4249], ["N", 0.3333, 0.6667, 0.4249], ["N", 0.3333, 0.1667, 0.4249], ["N", 0.5, 0.5, 0.4249], ["N", 0.6667, 0.8333, 0.4249], ["N", 0.5, 0.0, 0.4249], ["N", 0.6667, 0.3333, 0.4249], ["N", 0.8333, 0.6667, 0.4249], ["N", 0.8333, 0.1667, 0.4249], ["Ga", 0.0, 0.5, 0.3825], ["Ga", 0.1667, 0.8333, 0.3825], ["Ga", 0.0, 0.0, 0.3825], ["Ga", 0.1667, 0.3333, 0.3825], ["Ga", 0.3333, 0.6667, 0.3825], ["Ga", 0.3333, 0.1667, 0.3825], ["Ga", 0.5, 0.5, 0.3825], ["Ga", 0.6667, 0.8333, 0.3825], ["Ga", 0.5, 0.0, 0.3825], ["Ga", 0.6667, 0.3333, 0.3825], ["Ga", 0.8333, 0.6667, 0.3825], ["Ga", 0.8333, 0.1667, 0.3825], ["N", 0.1667, 0.6667, 0.3687], ["N", 0.3333, 1.0, 0.3687], ["N", 0.1667, 0.1667, 0.3687], ["N", 0.3333, 0.5, 0.3687], ["N", 0.5, 0.8333, 0.3687], ["N", 0.5, 0.3333, 0.3687], ["N", 0.6667, 0.6667, 0.3687], ["N", 0.8333, 1.0, 0.3687], ["N", 0.6667, 0.1667, 0.3687], ["N", 0.8333, 0.5, 0.3687], ["N", 0.0, 0.8333, 0.3687], ["N", 1.0, 0.3333, 0.3687], ["H", 0.3333, 1.0, 0.3466], ["H", 0.1667, 0.1667, 0.3466], ["H", 0.3333, 0.5, 0.3466], ["H", 0.5, 0.8333, 0.3466], ["H", 0.6667, 0.6667, 0.3466], ["H", 0.6667, 0.1667, 0.3466], ["H", 0.8333, 0.5, 0.3466], ["H", 0.0, 0.8333, 0.3466], ["H", 1.0, 0.3333, 0.3466], ["Ga", 0.0021, 0.5081, 0.0012], ["Ga", 0.1795, 0.8568, 0.9958], ["Ga", 0.003, 0.0103, 0.9972], ["Ga", 0.1667, 0.3363, 0.9983], ["Ga", 0.3319, 0.6785, 0.9995], ["Ga", 0.3207, 0.1472, 0.9969], ["Ga", 0.4923, 0.5029, 0.0036], ["Ga", 0.6772, 0.8326, 0.004], ["Ga", 0.5077, 0.0054, 0.0007], ["Ga", 0.6608, 0.333, 0.9989], ["Ga", 0.8264, 0.6772, 0.0011], ["Ga", 0.8368, 0.1714, 0.002], ["N", 0.1669, 0.6807, 0.0133], ["N", 0.3443, 0.0023, 0.0161], ["N", 0.1695, 0.1708, 0.0135], ["N", 0.3271, 0.5068, 0.0138], ["N", 0.5089, 0.8367, 0.0136], ["N", 0.4908, 0.3298, 0.011], ["N", 0.6585, 0.659, 0.0181], ["N", 0.8367, 0.0039, 0.0147], ["N", 0.67, 0.1746, 0.0143], ["N", 0.8271, 0.5051, 0.0116], ["N", 0.0007, 0.8401, 0.0112], ["N", 0.0035, 0.3394, 0.0142], ["Ga", 0.1673, 0.6702, 0.0555], ["Ga", 0.3343, 0.0, 0.0568], ["Ga", 0.1675, 0.1673, 0.0554], ["Ga", 0.3308, 0.5006, 0.0562], ["Ga", 0.5006, 0.8338, 0.0561], ["Ga", 0.4977, 0.3309, 0.0552], ["Ga", 0.6659, 0.6654, 0.0588], ["Ga", 0.8351, 0.0012, 0.0567], ["Ga", 0.6665, 0.1672, 0.0564], ["Ga", 0.8319, 0.5003, 0.0555], ["Ga", 0.0018, 0.8354, 0.0549], ["Ga", 0.0015, 0.3341, 0.0561], ["N", 0.0, 0.5, 0.0701], ["N", 0.1667, 0.8333, 0.0701], ["N", 0.0, 0.0, 0.0701], ["N", 0.1667, 0.3333, 0.0701], ["N", 0.3333, 0.6667, 0.0701], ["N", 0.3333, 0.1667, 0.0701], ["N", 0.5, 0.5, 0.0701], ["N", 0.6667, 0.8333, 0.0701], ["N", 0.5, 0.0, 0.0701], ["N", 0.6667, 0.3333, 0.0701], ["N", 0.8333, 0.6667, 0.0701], ["N", 0.8333, 0.1667, 0.0701], ["Ga", 0.0, 0.5, 0.1125], ["Ga", 0.1667, 0.8333, 0.1125], ["Ga", 0.0, 0.0, 0.1125], ["Ga", 0.1667, 0.3333, 0.1125], ["Ga", 0.3333, 0.6667, 0.1125], ["Ga", 0.3333, 0.1667, 0.1125], ["Ga", 0.5, 0.5, 0.1125], ["Ga", 0.6667, 0.8333, 0.1125], ["Ga", 0.5, 0.0, 0.1125], ["Ga", 0.6667, 0.3333, 0.1125], ["Ga", 0.8333, 0.6667, 0.1125], ["Ga", 0.8333, 0.1667, 0.1125], ["N", 0.1667, 0.6667, 0.1263], ["N", 0.3333, 1.0, 0.1263], ["N", 0.1667, 0.1667, 0.1263], ["N", 0.3333, 0.5, 0.1263], ["N", 0.5, 0.8333, 0.1263], ["N", 0.5, 0.3333, 0.1263], ["N", 0.6667, 0.6667, 0.1263], ["N", 0.8333, 1.0, 0.1263], ["N", 0.6667, 0.1667, 0.1263], ["N", 0.8333, 0.5, 0.1263], ["N", 0.0, 0.8333, 0.1263], ["N", 1.0, 0.3333, 0.1263], ["Ga", 0.1667, 0.6667, 0.1687], ["Ga", 0.3333, 1.0, 0.1687], ["Ga", 0.1667, 0.1667, 0.1687], ["Ga", 0.3333, 0.5, 0.1687], ["Ga", 0.5, 0.8333, 0.1687], ["Ga", 0.5, 0.3333, 0.1687], ["Ga", 0.6667, 0.6667, 0.1687], ["Ga", 0.8333, 1.0, 0.1687], ["Ga", 0.6667, 0.1667, 0.1687], ["Ga", 0.8333, 0.5, 0.1687], ["Ga", 0.0, 0.8333, 0.1687], ["Ga", 1.0, 0.3333, 0.1687], ["N", 0.0, 0.5, 0.1825], ["N", 0.1667, 0.8333, 0.1825], ["N", 0.0, 0.0, 0.1825], ["N", 0.1667, 0.3333, 0.1825], ["N", 0.3333, 0.6667, 0.1825], ["N", 0.3333, 0.1667, 0.1825], ["N", 0.5, 0.5, 0.1825], ["N", 0.6667, 0.8333, 0.1825], ["N", 0.5, 0.0, 0.1825], ["N", 0.6667, 0.3333, 0.1825], ["N", 0.8333, 0.6667, 0.1825], ["N", 0.8333, 0.1667, 0.1825], ["Ga", 0.0, 0.5, 0.2249], ["Ga", 0.1667, 0.8333, 0.2249], ["Ga", 0.0, 0.0, 0.2249], ["Ga", 0.1667, 0.3333, 0.2249], ["Ga", 0.3333, 0.6667, 0.2249], ["Ga", 0.3333, 0.1667, 0.2249], ["Ga", 0.5, 0.5, 0.2249], ["Ga", 0.6667, 0.8333, 0.2249], ["Ga", 0.5, 0.0, 0.2249], ["Ga", 0.6667, 0.3333, 0.2249], ["Ga", 0.8333, 0.6667, 0.2249], ["Ga", 0.8333, 0.1667, 0.2249], ["N", 0.1667, 0.6667, 0.2388], ["N", 0.3333, 1.0, 0.2388], ["N", 0.1667, 0.1667, 0.2388], ["N", 0.3333, 0.5, 0.2388], ["N", 0.5, 0.8333, 0.2388], ["N", 0.5, 0.3333, 0.2388], ["N", 0.6667, 0.6667, 0.2388], ["N", 0.8333, 1.0, 0.2388], ["N", 0.6667, 0.1667, 0.2388], ["N", 0.8333, 0.5, 0.2388], ["N", 0.0, 0.8333, 0.2388], ["N", 1.0, 0.3333, 0.2388], ["H", 0.3333, 1.0, 0.2609], ["H", 0.1667, 0.1667, 0.2609], ["H", 0.3333, 0.5, 0.2609], ["H", 0.5, 0.8333, 0.2609], ["H", 0.6667, 0.6667, 0.2609], ["H", 0.6667, 0.1667, 0.2609], ["H", 0.8333, 0.5, 0.2609], ["H", 0.0, 0.8333, 0.2609], ["H", 1.0, 0.3333, 0.2609], ["Si", 0.3562, 0.4414, 0.9428], ["Si", 0.2876, 0.25, 0.835], ["O", 0.1142, 0.9444, 0.7882], ["O", 0.7038, 0.4006, 0.7162], ["O", 0.0775, 0.5932, 0.9099], ["O", 0.8886, 0.226, 0.6451], ["O", 0.7064, 0.7511, 0.8481], ["O", 0.6141, 0.2352, 0.7622], ["O", 0.5922, 0.8306, 0.9423], ["O", 0.3082, 0.3507, 0.808], ["Si", 0.8179, 0.408, 0.8377], ["Si", 0.4603, 0.8592, 0.9439], ["O", 0.6738, 0.2853, 0.8522], ["O", 0.8474, 0.3552, 0.9211], ["O", 0.6466, 0.4972, 0.7617], ["O", 0.3205, 0.6906, 0.6449], ["N", 0.4647, 0.0287, 0.866], ["O", 0.0187, 0.5149, 0.9631], ["N", 0.6452, 0.3219, 0.6551], ["Si", 0.3135, 0.4712, 0.877], ["O", 0.045, 0.5091, 0.6501], ["Si", 0.8737, 0.6626, 0.8088], ["O", 0.9935, 0.0633, 0.9604], ["O", 0.9518, 0.8062, 0.8326], ["O", 0.652, 0.7473, 0.7443], ["O", 0.3653, 0.0133, 0.7675], ["Si", 0.1734, 0.6746, 0.66], ["O", 0.5866, 0.9744, 0.7676], ["O", 0.7781, 0.5313, 0.829], ["Ti", 0.5098, 0.7749, 0.7735], ["Si", 0.9533, 0.5119, 0.9326], ["O", 0.0145, 0.8436, 0.6912], ["O", 0.2163, 0.2998, 0.6423], ["O", 0.2514, 0.3441, 0.7522], ["O", 0.6666, 0.6575, 0.9188], ["O", 0.3655, 0.5034, 0.9113], ["Si", 0.6387, 0.7376, 0.707], ["O", 0.4345, 0.5942, 0.8576], ["N", 0.5088, 0.7714, 0.697], ["O", 0.4167, 0.2183, 0.8351], ["Si", 0.0873, 0.1867, 0.9386], ["O", 0.4325, 0.5828, 0.777], ["O", 0.6355, 0.2956, 0.9574], ["O", 0.5732, 0.7417, 0.6421], ["O", 0.142, 0.83, 0.7388], ["Ti", 0.7251, 0.1901, 0.9373], ["N", 0.8795, 0.3605, 0.8101], ["O", 0.9158, 0.4187, 0.7485], ["Si", 0.2857, 0.2493, 0.7313], ["O", 0.5816, 0.8629, 0.8701], ["O", 0.5292, 0.0139, 0.6449], ["O", 0.4828, 0.5784, 0.9629], ["Si", 0.2395, 0.3607, 0.6743], ["O", 0.3559, 0.1263, 0.6479], ["O", 0.4421, 0.0081, 0.7018], ["O", 0.1644, 0.4713, 0.7884], ["O", 0.8296, 0.1736, 0.9628], ["Ti", 0.3849, 0.8309, 0.7137], ["Si", 0.894, 0.8322, 0.6694], ["Si", 0.8537, 0.797, 0.8626], ["O", 0.3338, 0.74, 0.9621], ["O", 0.6299, 0.4148, 0.9067], ["Si", 0.6013, 0.3529, 0.7444], ["O", 0.783, 0.8457, 0.6907], ["O", 0.4314, 0.1484, 0.9209], ["O", 0.3692, 0.7588, 0.7503], ["Si", 0.9689, 0.347, 0.6678], ["O", 0.5429, 0.0982, 0.8109], ["O", 0.1362, 0.7788, 0.6444], ["Ti", 0.0972, 0.1345, 0.8802], ["O", 0.2175, 0.924, 0.8384], ["O", 0.0987, 0.3575, 0.685], ["O", 0.2255, 0.7075, 0.6928], ["O", 0.2004, 0.9244, 0.9046], ["O", 0.7547, 0.7675, 0.9707], ["O", 0.4212, 0.8705, 0.9105], ["Si", 0.0924, 0.5584, 0.8764], ["Si", 0.2637, 0.0421, 0.9298], ["O", 0.5379, 0.487, 0.6442], ["Si", 0.5352, 0.3052, 0.9317], ["Si", 0.5308, 0.079, 0.7764], ["Si", 0.5566, 0.7467, 0.8459], ["O", 0.1882, 0.1356, 0.9203], ["N", 0.1954, 0.3412, 0.9572], ["Si", 0.1074, 0.9561, 0.8227], ["O", 0.8188, 0.6737, 0.652], ["N", 0.2377, 0.0047, 0.9656], ["Si", 0.4484, 0.6838, 0.6649], ["O", 0.8693, 0.7226, 0.7383], ["O", 0.4357, 0.3518, 0.9473], ["Ti", 0.9982, 0.4753, 0.785], ["O", 0.4468, 0.2906, 0.7329], ["O", 0.6792, 0.0777, 0.9058], ["N", 0.1249, 0.1022, 0.8371], ["O", 0.9442, 0.9439, 0.8784], ["Si", 0.7328, 0.6646, 0.7579], ["O", 0.9907, 0.6448, 0.7926], ["O", 0.6176, 0.5842, 0.7001], ["O", 0.955, 0.9525, 0.646], ["Si", 0.6299, 0.7116, 0.9473], ["Si", 0.2869, 0.4381, 0.7817], ["Ti", 0.6568, 0.4919, 0.6686], ["Si", 0.0019, 0.7507, 0.719], ["Si", 0.2081, 0.9703, 0.7591], ["O", 0.7856, 0.7185, 0.7904], ["Si", 0.5482, 0.969, 0.8867], ["O", 0.1948, 0.0873, 0.7408], ["O", 0.9384, 0.4826, 0.8629], ["O", 0.3614, 0.5222, 0.6743], ["Ti", 0.4955, 0.1247, 0.6669], ["O", 0.5295, 0.7886, 0.8143], ["O", 0.2081, 0.7065, 0.863], ["Si", 0.8676, 0.4378, 0.7177], ["O", 0.8661, 0.3375, 0.6927], ["O", 0.8398, 0.6666, 0.8816], ["N", 0.273, 0.3063, 0.8687], ["O", 0.2644, 0.2676, 0.6975], ["Si", 0.5242, 0.1603, 0.8408], ["O", 0.1647, 0.4639, 0.8745], ["O", 0.9623, 0.5982, 0.7063], ["O", 0.021, 0.2016, 0.908], ["Si", 0.7517, 0.5795, 0.9093], ["O", 0.5313, 0.0117, 0.9602], ["O", 0.8581, 0.5901, 0.9348], ["Ti", 0.273, 0.8879, 0.8718]]}, "definitions": "The barrier for holes is the channel's valence edge less the insulator's, and that for electrons is the insulator's conduction edge less the channel's. By our own rule, the glass's valence edge passes over one filled level for every 20 anions, which in oxides usually puts it 0.2 to 0.7 eV under the highest, and with nitrogen can put it further. Its conduction edge passes over up to as many empty levels that are spread over fewer than ten atoms.", "run_times": ["r²SCAN and HSE06 on the channel's crystal (4 atoms): 11 s on 16 vCPUs (Intel Xeon).", "melt, quench and vibrations of the glass with PET-MAD, 6 runs (116 atoms): 2,561 to 2,648 s each on 4 vCPUs (AMD EPYC).", "r²SCAN relaxation of the glass in the DFT code, 6 runs (116 atoms): 139 to 370 s each on 16 vCPUs (Intel Xeon).", "levels of the glass in the DFT code, once with HSE06 and twice with dielectric-dependent PBE0, 6 runs (116 atoms): 276 to 743 s each on 16 vCPUs (Intel Xeon).", "melt and quench of the insulator on the channel with PET-MAD, 10 runs (293 atoms): 1,291 to 1,917 s each on 16 vCPUs (AMD EPYC).", "r²SCAN relaxation of the stack in the DFT code, 10 runs (383 atoms): 538 to 1,425 s each on 16 vCPUs (Intel Xeon)."]}